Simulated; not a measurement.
{"formula": "La2Ni4PdSb3", "space_group": "P-4m2", "property": "relaxed structure and formation energy", "method": {"name": "r²SCAN", "program": "dft", "known_error": "On compounds other than oxides and halides in our tests, it missed measured formation enthalpies by 0.06 eV per atom and volumes by 1.6% on average. Its competing phases and elements may have used any of our builds. Put on one zero, their energies agreed within 0.13 meV per atom in nine of ten, but about one magnetic run in fifty ended in another state."}, "notes": ["A learned potential took the relaxation's first steps, and DFT finished it. No distortion of lower symmetry was looked for, except any that an order of spins or orbitals brings, so the crystal may be unstable against one.", "The values with spin–orbit coupling rest on a further run, with no atom moved. All the others leave it out.", "The hull is built from a list of measured and predicted phases of these elements, in the same method. Most of those were relaxed by a learned potential and then loosely by DFT, which in a few left the potential's cell as it was.", "In our tests the cohesive energies of 22 transition metals missed by 0.4 eV per atom on average, and a compound carries its elements' errors in proportion.", "The states at the Fermi level are averaged over about 0.1 eV.", "A label such as Ni1 counts that element's sites, in the structure's order.", "Our list of phases has no other structure of this formula, so none was compared."], "structure": {"cell": {"a": 4.371, "c": 10.164}, "sites": [["La", "2g", 0, 0.5, 0.2505], ["Ni", "1a", 0, 0, 0], ["Ni", "1b", 0.5, 0.5, 0], ["Ni", "2g", 0, 0.5, 0.6269], ["Pd", "1c", 0.5, 0.5, 0.5], ["Sb", "1d", 0, 0, 0.5], ["Sb", "2g", 0, 0.5, 0.8723]], "relaxed_in": "r²SCAN", "before_relaxation": {"source": "a calculated one from the Alexandria database", "space_group": "P-4m2", "cell": {"a": 4.378, "c": 10.29}, "sites": [["La", "2g", 0, 0.5, 0.251], ["Ni", "1a", 0, 0, 0], ["Ni", "1b", 0.5, 0.5, 0], ["Ni", "2g", 0, 0.5, 0.6292], ["Pd", "1c", 0.5, 0.5, 0.5], ["Sb", "1d", 0, 0, 0.5], ["Sb", "2g", 0, 0.5, 0.8717]]}}, "values": {"formation_energy_eV_per_atom": -0.706, "energy_above_hull_meV_per_atom": 45, "cohesive_energy_eV_per_atom": 4.53, "band_gap_eV": 0.0, "states_at_fermi_level_per_eV_per_atom": 0.63, "unenhanced_sommerfeld_coefficient_mJ_per_K2_per_mol_of_atoms": 1.5, "density_g_per_cm3": 8.42, "volume_Å3_per_atom": 19.42, "magnetic_order": "none", "formation_energy_with_spin_orbit_eV_per_atom": -0.704, "band_gap_with_spin_orbit_eV": 0.0, "states_at_fermi_level_with_spin_orbit_per_eV_per_atom": 0.64, "dimensions_of_bonding": 3, "is_polar": false, "nearest_neighbours_Å": {"Ni–Sb": 2.49, "Ni–Pd": 2.54, "La–Ni": 3.33}, "neighbours": {"La": "8 Ni (4 at 3.33 and 4 at 3.36 Å), 6 Sb (4 at 3.33 and 2 at 3.35 Å) and 2 Pd at 3.35 Å [1 more Sb at 3.84 Å]", "Ni1 and Ni2": "4 Sb at 2.54 Å, 4 Ni at 3.09 Å and 4 La at 3.36 Å", "Ni3": "3 Sb (1 at 2.49 and 2 at 2.54 Å), 2 Pd at 2.54 Å and 4 La at 3.33 Å", "Pd": "4 Ni at 2.54 Å, 4 Sb at 3.09 Å and 4 La at 3.35 Å [distorted cuboctahedron]", "Sb1": "4 Ni at 2.54 Å, 4 Pd at 3.09 Å and 4 La at 3.35 Å [distorted cuboctahedron]", "Sb2": "5 Ni (1 at 2.49 and 4 at 2.54 Å) and 4 La at 3.33 Å [1 more La at 3.84 Å]"}, "lowest_mixture_of_other_formulas": [{"formula": "LaNi2Sb2", "space_group": "P4/nmm", "share_of_atoms": 0.5, "formation_energy_eV_per_atom": -0.742, "structure_is_by_analogy": true}, {"formula": "LaPdSb", "space_group": "P6_3/mmc", "share_of_atoms": 0.3, "formation_energy_eV_per_atom": -1.268, "structure_is_from": "the Materials Project"}, {"formula": "Ni", "share_of_atoms": 0.2}], "energy_above_that_mixture_meV_per_atom": 45}, "notes_on_the_results": {"notes": ["The formation energy is relative to double hcp La, ferromagnetic fcc Ni, fcc Pd (ferromagnetic in r²SCAN, unlike the real metal; the moments lower that metal by about 10 meV per Pd atom) and rhombohedral Sb.", "No lower state came from starting with parallel or opposed spins."]}, "run_times": {"relaxation_and_ground_state": ["The learned potential PET-OMat, first guess at the structure, which DFT may not use (10 atoms): 9 s on 4 vCPUs (Intel Xeon).", "r²SCAN single point, 12 runs (10 atoms): from 17 s (192 k-points, light settings) to 37 s (192 k-points, spin-polarised, light settings) on 4 vCPUs (AMD EPYC), summing to 5.5 min.", "r²SCAN single point, 2 runs (20 atoms, spin-polarised, light settings): 24 s (98 k-points) and 48 s (128 k-points) on 16 vCPUs (AMD EPYC).", "r²SCAN relaxation (10 atoms, 196 k-points, 5 steps): 36 s on 4 vCPUs (AMD EPYC).", "r²SCAN single point with band energies (10 atoms, 256 k-points, bands at 115 k-points): 16 s on 16 vCPUs (AMD EPYC).", "r²SCAN single point with density of states (10 atoms, 147 k-points, 1,176-point k-mesh for the density of states): 14 s on 16 vCPUs (AMD EPYC).", "r²SCAN+SOC single point with density of states (10 atoms, 147 k-points, 1,176-point k-mesh for the density of states): 49 s on 16 vCPUs (AMD EPYC).", "Together these used 65 vCPU-minutes."]}}